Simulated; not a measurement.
{"formula": "Ba3Sc2Cr2As2O5", "space_group": "I4/mmm", "property": "magnetic moments under pressure", "method": {"name": "r²SCAN, from cells of slightly less and more volume with the shape and atoms relaxed, at 0 K", "program": "dft", "known_error": "In our tests of r²SCAN on three strongly magnetic metals, the net moment's fall with pressure was within 12% of the measured one in two of them, but three times too small in YFe₂, and in 29 crystals whose d ln m/d ln V was 1 or more, another meta-GGA found no magnetic order in half, and typically differed by a factor of two in the rest."}, "notes": ["The remaining notes are on the crystal's structure and ground state.", "Without a U, r²SCAN can turn an insulating oxide or halide with moments into a metal.", "r²SCAN can give a metal moments that are too large, or that the real one lacks, and can choose the wrong order."], "values": {"log_moment_slope_with_log_volume": 0.46, "hydrostatic_bulk_modulus_GPa": 82.9}, "structure": {"cell": {"a": 4.157, "c": 29.087}, "sites": [["Ba", "2a", 0, 0, 0], ["Ba", "4e", 0, 0, 0.1365], ["Sc", "4e", 0, 0, 0.4319], ["Cr", "4d", 0, 0.5, 0.25], ["As", "4e", 0, 0, 0.3014], ["O", "2b", 0, 0, 0.5], ["O", "8g", 0, 0.5, 0.0777]], "relaxed_in": "r²SCAN", "starting_structure": "a calculated one from the Open Quantum Materials Database"}, "ground_state": {"method": "r²SCAN", "program": "dft", "energy_above_hull_meV_per_atom": 0, "magnetic_order": "antiferromagnetic"}, "notes_on_the_results": {"notes": ["With 2% less and more volume (steps of 0.02 in ln V), and the shape and atoms relaxed, in the same magnetic order, the pressure changes by +1.73 and −1.58 GPa, which is a bulk modulus of 82.9 GPa. Each 1% of volume changes a by 0.21% and c by 0.57%.", "The integral of the spin density's size, which is 0.54 μB per atom, changes by −0.93% when squeezed and by +0.90% when stretched, so d ln m/d ln V is 0.46."]}, "run_times": {"this_property": ["r²SCAN relaxation in a fixed cell, 7 runs (14 atoms, 400 k-points, spin-polarised): from 46 s (3 steps) to 79 s (5 steps) on 16 vCPUs (AMD EPYC), summing to 7.2 min."]}}